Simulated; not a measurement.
{"formula": "Ag6PtF12", "space_group": "R-3", "property": "Bader charges", "method": {"name": "r²SCAN, with Bader's analysis of the density", "program": "our DFT code", "known_error": "In our tests on over 100 crystals, our DFT code's and VASP's mean charges of an element differed by 0.01 e in the median, and by about 0.3 e at most, in perchlorates, where our DFT code's match a calculation with all the electrons."}, "notes": ["Sites are numbered by element in the order of the structure's list, and are given only where an element's atoms differ by 0.05 e or more.", "A Bader charge is not an oxidation state: in a salt it's usually smaller, and in an alloy it also counts how the atoms share the space.", "Our own script averages the atoms' charges, and gives any maximum of the density on a bond between two like atoms of a non-metal or metalloid to those atoms.", "Electrons between the atoms, as in an electride, count as an atom's unless the density has a maximum there.", "The values leave out spin–orbit coupling.", "The remaining notes are on the crystal's structure and ground state.", "Without a U, r²SCAN can turn an insulating oxide or halide with moments into a metal.", "r²SCAN can give a metal moments that are too large, or that the real one lacks, and can choose the wrong order."], "values": {"mean_charges_e": {"Ag": 0.98, "Pt": 1.99, "F": -0.66}, "charges_of_unlike_sites_e": {"F1": -0.69, "F2": -0.62}, "mean_basin_volumes_Å3": {"Ag": 18.2, "Pt": 12.5, "F": 13.4}}, "structure": {"cell": {"a": 10.058, "c": 9.688}, "sites": [["Ag", "18f", 0.0394, 0.2494, 0.6482], ["Pt", "3a", 0, 0, 0], ["F", "18f", 0.0198, 0.229, 0.3965], ["F", "18f", 0.0599, 0.1839, 0.8898]], "relaxed_in": "r²SCAN", "starting_structure": "a calculated one from the Alexandria database"}, "ground_state": {"method": "r²SCAN", "program": "our DFT code", "energy_above_hull_meV_per_atom": 0, "magnetic_order": "ferromagnetic"}, "notes_on_the_results": {"notes": ["The remaining notes are on the crystal's structure and ground state.", "The ground state's Fermi level lies about 0.3 eV below a gap of about 1.5 eV, with 2 holes between them for every 19 atoms."]}, "run_times": {"this_property": ["Our DFT code, r²SCAN single point with Bader charges (19 atoms, 324 k-points, spin-polarised): 50 s on 16 vCPUs (AMD EPYC)."]}}